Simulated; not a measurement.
{"formula": "Sr3Cr(BO3)3", "space_group": "R-3", "property": "lattice thermal conductivity", "of": {"temperature_K": 300}, "method": {"name": "the phonons' Boltzmann equation with three-phonon, four-phonon and isotope scattering but none by spins, and wave-like tunnelling between branches, on forces from r²SCAN+U", "program": "The DFT code, phono3py 4.13 and FourPhonon 1.3, with our own scripts for the force constants", "known_error": "In our test of r²SCAN near 300 K on 44 crystals that are bonded in three dimensions, it lay typically 13% above single crystals' measured values and 50% above polycrystals', and one in ten was off by a factor of 2. None of those was a metal or a magnet, or held hydrogen."}, "notes": ["The crystal is taken as perfectly ordered, and any mixing of its elements on one kind of site, as in a solid solution, would usually lower the conductivity, and greatly if their masses differ widely.", "The conductivity is a mean over directions, for the perfect lattice as it is at 0 K, whether or not that survives to this temperature.", "The force constants were fitted to the forces in 48 randomly displaced supercells, with Born charges found by perturbation theory with PBEsol+U, on the crystal as relaxed in that, with a U of 2.8 eV on Cr.", "The forces are those of the ferromagnetic state that was calculated, at 0 K. Heat that the spins carry is left out, and so is their scattering of phonons. That scattering would lower the lattice's part, above all where the spins are disordered. In our test at 300 K, MnF₂, MnO and MnTe, and NiO and Fe₂O₃ with a U, came out at 0.7 to 1.4 times their measured conductivities, but Cr₂O₃ at 3.4 times.", "The strongest bonds set the cubic forces' share, which says little of a loosely held atom.", "The carriers' medians are weighted by the heat that each mode carries, and that of the free path needn't be the product of the other two. These medians follow whichever modes still carry the heat, so more scattering can raise them.", "Branches are counted from the lowest at each wavevector.", "The phonons' mesh has 135 wavevectors, and a listed mode's share of the heat is that of all its equivalent wavevectors together. The modes nearest Γ also stand for the longer waves that the mesh misses, so their shares, and those of the lowest frequencies, depend on the mesh.", "Tunnelling between branches is in the conductivity, and is left out of the shares of the heat and of the medians.", "An element's sites are numbered in the order in which the structure lists them.", "The heat capacity and the diffusivity too are the vibrations' alone.", "Wavevectors q are in the reciprocal axes of the conventional cell.", "The remaining notes are on the crystal's structure and ground state.", "In our tests on oxides, the gap in r²SCAN with a U missed measured ones by 0.5 eV on average, and was about as often too wide as too narrow.", "r²SCAN+U can choose the wrong magnetic order, or give one to a crystal that really has none."], "caution": "The crystal's structure or ground state is in some doubt; see the notes after the results.", "structure": {"cell": {"a": 11.969, "c": 9.011}, "sites": [["Sr", "18f", 0.0391, 0.4722, 0.3049], ["Cr", "3a", 0, 0, 0], ["Cr", "3b", 0, 0, 0.5], ["B", "18f", 0.054, 0.1845, 0.232], ["O", "18f", 0.0101, 0.2639, 0.1842], ["O", "18f", 0.0257, 0.8801, 0.1374], ["O", "18f", 0.0482, 0.1578, 0.3824]], "relaxed_in": "r²SCAN+U (U = 1 eV on Cr)", "starting_structure": "a guess, made by putting other elements into another crystal's structure, and relaxing or resizing it with learned potentials"}, "values": {"conductivity_W_per_m_K": 3.2, "conductivity_by_axis_W_per_m_K": {"a": 2.8, "b": 2.8, "c": 3.9}, "isotopically_pure_conductivity_W_per_m_K": 3.2, "conductivity_in_100_nm_grains_W_per_m_K": 2.4, "conductivity_by_axis_within_one_100_nm_grain_W_per_m_K": {"a": 2.1, "b": 2.1, "c": 2.8}, "frequency_below_which_heat_is_carried_in_100_nm_grains_cm-1": {"50%": 65, "90%": 194}, "percent_of_heat_by_the_lowest_three_branches_in_100_nm_grains": 76, "lattice_thermal_diffusivity_mm2_per_s": 1.3, "isochoric_heat_capacity_MJ_per_m3_K": 2.38, "heat_carriers": {"median_free_path_nm": 31, "median_speed_km_per_s": 3.3, "median_lifetime_ps": 8.4, "percent_of_heat_capacity_that_carries_half_the_heat": 0.55}, "frequency_below_which_heat_is_carried_cm-1": {"50%": 60, "90%": 152}, "percent_of_heat_by_frequency_cm-1": {"0 to 50": 35, "50 to 75": 35, "75 to 100": 15, "100 to 125": 3, "125 to 150": 2, "150 to 175": 2, "175 to 200": 1, "200 to 225": 1, "225 to 250": 2, "over 250": 4}, "percent_of_heat_by_branch": {"1": 28, "2": 28, "3": 26, "4": 1, "5": 0, "6": 1, "7 to 96": 15}, "modes_that_carry_the_most_heat": [{"branch": 3, "at": "q = (1/3, 0, 0)", "equivalent_wavevectors": 6, "frequency_cm-1": 63, "speed_km_per_s": 5.5, "lifetime_ps": 8.8, "percent_of_heat": 9.2}, {"branch": 3, "at": "q = (0, 0, 1/5)", "equivalent_wavevectors": 2, "frequency_cm-1": 52, "speed_km_per_s": 6.7, "lifetime_ps": 20, "percent_of_heat": 7.1}, {"branch": 2, "at": "q = (1/3, 0, 0)", "equivalent_wavevectors": 6, "frequency_cm-1": 41, "speed_km_per_s": 3.7, "lifetime_ps": 12, "percent_of_heat": 6.0}, {"branch": 1, "at": "q = (1/3, 0, 0)", "equivalent_wavevectors": 6, "frequency_cm-1": 32, "speed_km_per_s": 3.0, "lifetime_ps": 17, "percent_of_heat": 5.6}, {"branch": 2, "at": "q = (0, 1/3, 1/5)", "equivalent_wavevectors": 6, "frequency_cm-1": 47, "speed_km_per_s": 3.4, "lifetime_ps": 16, "percent_of_heat": 5.0}, {"branch": 1, "at": "q = (0, 1/3, 1/5)", "equivalent_wavevectors": 6, "frequency_cm-1": 44, "speed_km_per_s": 3.4, "lifetime_ps": 14, "percent_of_heat": 4.6}, {"branch": 3, "at": "q = (1/3, 0, 1/5)", "equivalent_wavevectors": 6, "frequency_cm-1": 79, "speed_km_per_s": 5.3, "lifetime_ps": 5.8, "percent_of_heat": 4.5}, {"branch": 2, "at": "q = (1/3, 0, 1/5)", "equivalent_wavevectors": 6, "frequency_cm-1": 47, "speed_km_per_s": 3.3, "lifetime_ps": 14, "percent_of_heat": 4.3}], "heat_capacity_weighted_anharmonic_linewidth_percent_of_frequency": 1.8, "cubic_forces_at_classical_thermal_displacements_percent_of_harmonic": 14, "four_phonon_percent_of_heat_carrying_phonons_scattering": 5, "tunnelling_percent_of_conductivity": 12}, "ground_state": {"method": "r²SCAN+U", "program": "dft", "energy_above_hull_meV_per_atom": 0, "magnetic_order": "ferromagnetic", "kind_of_order_is_decided_in_this_method": false}, "notes_on_the_results": {"notes": ["The conductivity would be 5% higher without four-phonon scattering, and unchanged in the relaxation-time approximation.", "Our own correction for the longest sound waves, which phono3py's mesh samples poorly, gives 19% of the conductivity.", "The grains' walls are taken to scatter every phonon. The conductivity in grains includes 0.38 W/(m K) of tunnelling, which was calculated again with the walls' scattering added to the modes' widths. The values by axis within one grain include tunnelling.", "Tunnelling isn't calculated again for the mean values without four-phonon scattering and with one isotope of each element, but is held at 0.38 W/(m K).", "By the fitted force constants, the lowest optical mode at Γ is 105 cm⁻¹, moving the atoms mostly perpendicular to c, with 94% of its kinetic energy on Sr; and the lowest mode of the waves that double the cell, at q = (1/2, 0, 1/2), is 69 cm⁻¹, with 70% of its kinetic energy on Sr and 20% on O (11% on O3). A mode can be low because its atoms are heavy, so these shares needn't show which atom is held most loosely.", "A separate calculation of its harmonic spectrum, by frozen waves, found no imaginary mode at its own wavevectors.", "The remaining notes are on the crystal's structure and ground state.", "The magnetic order is undecided, since the lowest states are too close to rank with confidence."]}, "run_times": {"this_property": ["Drawing of randomly displaced supercells: 3 s on 4 vCPUs (AMD EPYC).", "r²SCAN+U single point, 52 runs (spin-polarised): from 8 s (96 atoms, 2 k-points) to 92 s (160 atoms, 2 k-points) on 16 vCPUs, summing to 31 min.", "PBEsol+U single point (32 atoms, 3×3×3 k-mesh, spin-polarised): 27 s on 4 vCPUs (Intel Xeon).", "PBEsol+U single point (32 atoms, 5×5×5 k-mesh, spin-polarised): 21 s on 16 vCPUs (Intel Xeon).", "PBEsol+U relaxation (32 atoms, 3×3×3 k-mesh, spin-polarised, 7 steps): 8 s on 16 vCPUs (AMD EPYC).", "PBEsol+U single point with band energies, 2 runs (32 atoms, 5×5×5 k-mesh, spin-polarised): 22 s (bands at 42 k-points) and 30 s (bands at 34 k-points) on 16 vCPUs.", "PBEsol+U DFPT permittivity and Born charges with their ground state (32 atoms, 54 k-points, further k-points of its own for the field's response, spin-polarised): 42 s on 16 vCPUs (AMD EPYC).", "phono3py and FourPhonon, phonon Boltzmann transport with three-phonon scattering and randomly sampled four-phonon processes, after a fit of force constants to given forces (32 atoms, 135 three-phonon q-points): 5.8 min on 16 vCPUs (AMD EPYC).", "Together these used 10 vCPU-hours."]}}